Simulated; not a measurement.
{"formula": "NiRh2Sn6", "space_group": "P2_1/c", "property": "Mössbauer parameters", "of": {"nucleus": "119Sn"}, "method": {"name": "r²SCAN", "program": "dft", "known_error": "In our tests its isomer shifts missed 27 measured ones by 0.12 mm/s on average, and its splittings were typically a quarter off, and too large for tin(II)."}, "notes": ["The parameters are for atoms at rest. Velocities are for the γ ray of 23.87 keV. The splitting has the sign of eQVzz, for the excited level's tabulated quadrupole moment Q of −132 mb (Stone, IAEA, INDC(NDS)-0833, 2021). A site's number counts its element's sites in the structure's order.", "The isomer shift is against CaSnO₃ or SnO₂, from the density at the nucleus by a straight line that is fitted to the measured shifts of 27 sites. How well it ranks similar crystals hasn't been tested.", "Spin–orbit coupling is left out, which can move the gradients at and beside Sn. In our tests it moved some heavy elements' by next to nothing, and Bi's in Bi₂Se₃ by over half.", "Where the asymmetry is near 1, the signs and Vzz's axis say little."], "values": {"sites": {"Sn1": {"isomer_shift_mm_per_s": 2.12, "quadrupole_splitting_mm_per_s": -1.49, "Vzz_1e21_V_per_m2": 16.3, "asymmetry": 0.81, "Vzz_axis": "at 68° to its shortest bond (to Ni)"}, "Sn2": {"isomer_shift_mm_per_s": 2.08, "quadrupole_splitting_mm_per_s": 0.62, "Vzz_1e21_V_per_m2": -7.27, "asymmetry": 0.46, "Vzz_axis": "towards a neighbouring Ni"}, "Sn3": {"isomer_shift_mm_per_s": 2.13, "quadrupole_splitting_mm_per_s": 1.53, "Vzz_1e21_V_per_m2": -18.3, "asymmetry": 0.23, "Vzz_axis": "at 33° to its shortest bond (to Ni)"}}, "mean_isomer_shift_mm_per_s": 2.11}, "structure": {"cell": {"a": 6.736, "b": 6.569, "c": 10.343, "beta": 126.85}, "sites": [["Ni", "2a", 0, 0, 0], ["Rh", "4e", 0.2236, 0.1667, 0.7408], ["Sn", "4e", 0.0843, 0.1619, 0.4236], ["Sn", "4e", 0.2937, 0.6622, 0.4426], ["Sn", "4e", 0.4119, 0.5333, 0.7752]], "relaxed_in": "r²SCAN", "starting_structure": "a calculated one from the Alexandria database"}, "ground_state": {"method": "r²SCAN", "program": "dft", "energy_above_hull_meV_per_atom": 111, "magnetic_order": "none"}, "notes_on_the_results": {"notes": ["By Löwdin's projections, Sn1's valence shell holds 1.49 s and 2.51 p electrons, of which the p orbital along the axis of Vzz holds 0.72 electrons, and the two across it 0.89 each on average; Sn2's valence shell holds 1.47 s and 2.56 p electrons, of which the p orbital along the axis of Vzz holds 0.90 electrons, and the two across it 0.83 each on average; Sn3's valence shell holds 1.48 s and 2.52 p electrons, of which the p orbital along the axis of Vzz holds 0.97 electrons, and the two across it 0.78 each on average. These counts move charge from anions to cations, so they compare only between sites with like neighbours, and to about 0.03 electron. In our tests an imbalance of under 0.2 electron followed the gradient poorly. In a few test crystals an s electron was worth about +3.6 mm/s of shift, and a p electron −0.4."]}, "run_times": {"this_property": ["r²SCAN single point with electric field gradients, 2 runs (18 atoms): 33 s (240 k-points) and 1.7 min (560 k-points) on 16 vCPUs (Intel Xeon).", "r²SCAN single point (18 atoms, 240 k-points): 59 s on 16 vCPUs (Intel Xeon).", "Together these used 52 vCPU-minutes."]}}